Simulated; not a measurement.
{"formula": "Zr6Ir7Al16", "space_group": "Fm-3m", "property": "electric field gradients and quadrupole couplings", "method": {"name": "r²SCAN", "program": "dft", "known_error": "In our tests on 74 crystals, none a known magnet or with a U, 83 quadrupole couplings lay typically 10% from the measured ones, but small ones can be far off, and in four salts with nearly degenerate d orbitals Fe's Mössbauer splittings were mostly 1.6 to 3 times too large."}, "notes": ["Spin–orbit coupling is left out, which can move the gradients at and beside Ir. In our tests it moved some heavy elements' by next to nothing, and Bi's in Bi₂Se₃ by over half.", "The gradients are those of the magnetic state, whose order, uneven filling of the orbitals or slight distortion can give a site a gradient or an asymmetry that the structure's symmetry forbids. An NQR line leaves out the hyperfine field of that order, which would split it."], "caution": "Some of these results are doubtful; see the notes after them.", "structure": {"cell": {"a": 12.288}, "sites": [["Zr", "24e", 0.3107, 0, 0], ["Ir", "4a", 0, 0, 0], ["Ir", "24d", 0, 0.25, 0.25], ["Al", "32f", 0.1198, 0.1198, 0.1198], ["Al", "32f", 0.3364, 0.3364, 0.3364]], "relaxed_in": "r²SCAN", "starting_structure": "a calculated one from the Materials Project"}, "values": {"sites": null}, "ground_state": {"method": "r²SCAN", "program": "dft", "energy_above_hull_meV_per_atom": 0, "magnetic_order": "antiferromagnetic", "kind_of_order_is_decided_in_this_method": false}, "notes_on_the_results": {"notes": ["The gradients are for atoms at rest. Vzz is the tensor's principal value of largest size, in 10²¹ V/m², and η its asymmetry. C_Q is the size of eQVzz/h, for ¹⁹¹Ir, which has spin 3/2 and Q = +816 mb (Stone, IAEA, INDC(NDS)-0833, 2021). A site's number counts its element's sites in the structure's order. None is given as a value, since a gradient at Ir didn't settle.", "The gradient at Ir1 didn't settle, since its Vzz of about +0.01 changes by 0.13 on a coarser mesh of k-points.", "At Ir2, Vzz = −15.5 along ⟨110⟩ and η = 0.03 to 0.04, so ¹⁹¹Ir has C_Q = 306 MHz and its NQR line at 153 MHz.", "By Löwdin's projections, Ir2's d orbitals hold 8.16 electrons, and dxy + dx²−y² − (dxz + dyz)/2 − dz² is −0.01, with z along the axis of Vzz. These counts move charge from anions to cations, so they compare only between sites with like neighbours, and to about 0.03 electron. A positive imbalance makes Vzz more positive, but uneven p orbitals, which aren't counted, often outweigh it.", "Vzz at other sites: Zr +9.04 to +9.41, Al1 −0.36, Al2 +2.56.", "The structure's symmetry would allow no gradient at Ir1, but the magnetic order, or a distortion too slight to be shown, breaks that symmetry.", "At another element's site that isn't called unsure, a coarser mesh of k-points may change the gradient by up to a quarter, or by 0.04 × 10²¹ V/m² where it is small.", "The remaining notes are on the crystal's structure and ground state.", "The magnetic order is undecided, since the lowest states are too close to rank with confidence. DFT often gives a metal weak moments that the real one lacks, so this one's may not be real."]}, "run_times": {"this_property": ["r²SCAN single point with electric field gradients (58 atoms, 108 k-points, spin-polarised, 800 eV cutoff): 9.2 min on 32 vCPUs (AMD EPYC).", "r²SCAN single point with electric field gradients (58 atoms, 64 k-points, spin-polarised, 800 eV cutoff): 14 min on 16 vCPUs (AMD EPYC).", "r²SCAN single point (58 atoms, 108 k-points, spin-polarised): 2.2 min on 16 vCPUs (AMD EPYC).", "Together these used 9.2 vCPU-hours."]}}